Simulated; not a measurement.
{"formula": "Na2NdSmS4", "space_group": "P2/m", "property": "effective masses", "method": {"name": "r²SCAN without spin–orbit coupling or phonons, as the bare bands' conductivity masses, averaged over each edge's carriers at 300 K", "program": "Our DFT code and BoltzTraP2 26.3.1", "known_error": "We have no test with 4f electrons in the core, and in our tests against HSE06 with spin–orbit coupling, r²SCAN's mean masses were 8% off for the electrons of 12 semiconductors and 13% off for the holes of nine, which were mostly too light."}, "notes": ["A carrier's mass is the harmonic mean over directions.", "The distance to the next band is the least at one k-point, among the states within 0.1 eV of the edge.", "Real 4f levels, which are left out, can lie within the gap, and then take the place of a band edge.", "Coordinates of k are in the reciprocal axes of the conventional cell.", "The remaining notes are on the crystal's structure and ground state.", "Nd and Sm are calculated as trivalent, with their 4f electrons held in the core, so those moments and levels are left out. Their PAW files are pslibrary's, regenerated with an added f projector that was set by agreement with VASP.", "Sm's empty 4f level may really lie below the conduction band, and narrow the gap.", "The gap in r²SCAN is usually too narrow, unless a real 4f level lies inside it."], "values": {"electron_mass_mₑ": 0.58, "electron_masses_by_direction_mₑ": {"at 7° from c": 0.51, "along b": 0.54, "at 7° from the normal to the bc plane": 0.73}, "electron_density_of_states_mass_mₑ": 1.0, "effective_density_of_conduction_states_at_300_K_per_cm3": 2.6e+19, "conduction_bottom_at": "zone-boundary point k = (0.5, 0.5, −0.5)", "distance_to_the_next_conduction_band_eV": 0.02, "hole_mass_mₑ": 1.4, "hole_masses_by_direction_mₑ": {"normal to the bc plane": 0.98, "along b": 1.9, "along c": 1.9}, "hole_density_of_states_mass_mₑ": 4.6, "effective_density_of_valence_states_at_300_K_per_cm3": 2.5e+20, "valence_top_at": "near k = (0, 0.13, 0)", "distance_to_the_next_valence_band_eV": 0.0}, "structure": {"cell": {"a": 7.05, "b": 4.094, "c": 7.09, "beta": 109.59}, "sites": [["Na", "1a", 0, 0, 0], ["Na", "1f", 0, 0.5, 0.5], ["Nd", "1e", 0.5, 0.5, 0], ["Sm", "1g", 0.5, 0, 0.5], ["S", "2m", 0.2652, 0, 0.7519], ["S", "2n", 0.2667, 0.5, 0.2586]], "relaxed_in": "r²SCAN", "starting_structure": "a calculated one from the Alexandria database"}, "ground_state": {"method": "r²SCAN", "program": "our DFT code", "energy_above_hull_meV_per_atom": 1, "magnetic_order_without_4f_moments": "none"}, "notes_on_the_results": {"notes": ["The valence band comes within 0.02 eV of its top at a point near k = (0.06, 0.07, −0.19) too."]}, "run_times": {"this_property": ["Our DFT code, r²SCAN single point with band energies, 3 runs (8 atoms, 54 k-points): from 12 s (bands at 1 k-point) to 23 s (bands at 78 k-points) on 4 vCPUs (Intel Xeon), summing to 48 s.", "Our DFT code, r²SCAN single point with band energies, 4 runs (8 atoms, 54 k-points): from 4 s (bands at 259 k-points) to 10 s (bands at 320 k-points) on 16 vCPUs, summing to 33 s.", "BoltzTraP2, band interpolation and Boltzmann transport (8 atoms, 6 bands, 604 irreducible k-points): 22 s on 4 vCPUs (AMD EPYC).", "Together these used 13 vCPU-minutes."]}}